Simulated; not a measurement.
{"formula": "C6H5N2Cl", "space_group": "P-1", "property": "orbital make-up of the electronic states", "method": {"name": "r²SCAN+rVV10, with Löwdin's projections of the states", "program": "our DFT code", "known_error": "In our tests on 61 crystals, our DFT code and VASP agreed within 0.05 eV on a centre and 1 point on a share nine times in ten, but another choice of orbitals often changes a share by 10 to 60% of itself, and typically moves a centre by 0.1 eV, or by 0.3 for an early metal's d and 0.7 for a metal's p."}, "notes": ["Our DFT code projects the states on free atoms' orbitals, made orthogonal by Löwdin's method, and our own script averages over energy, so counts and shares are approximate.", "A shell's centre is the mean energy of the middle 80% of its filled states, over all its element's atoms, and its marks are the means around their 10% and 90% points. Its count includes its share of the bonds, so a formally empty shell has one too.", "What a shell has below the lowest energy that is counted, as in the 2s bands of N, O and F, is left out, so its count can be short.", "Energies are from the valence-band top, and states are counted down to −12 eV. A shell may have gaps between its marks, so its centre is a mean and needn't be a level. Weight in a distant band can pull a mark far out, and the centre too.", "The shares of the highest filled and the lowest empty state are means over any states that are degenerate with them. Those within 0.3 eV can differ, since a flatter band nearby can outweigh that state.", "The rest of the states lies in shells that aren't named, such as most elements' outer s, or in no orbital, as between the atoms.", "The remaining notes are on the crystal's structure and ground state.", "In a crystal of molecules, the gap in r²SCAN+rVV10 was typically 35 to 45% narrower than by G₀W₀ in our tests."], "structure": {"cell": {"a": 6.291, "b": 7.283, "c": 8.121, "alpha": 64.29, "beta": 69.93, "gamma": 76.06}, "sites": [["C", "2i", 0.1102, 0.1821, 0.1339], ["C", "2i", 0.1129, 0.7236, 0.8616], ["C", "2i", 0.1416, 0.6792, 0.5805], ["C", "2i", 0.1991, 0.1631, 0.2741], ["C", "2i", 0.2113, 0.6933, 0.0072], ["C", "2i", 0.2403, 0.6524, 0.7185], ["H", "2i", 0.1493, 0.2145, 0.516], ["H", "2i", 0.2104, 0.1294, 0.0212], ["H", "2i", 0.2298, 0.6323, 0.4626], ["H", "2i", 0.3691, 0.0899, 0.2841], ["H", "2i", 0.4112, 0.5764, 0.7142], ["N", "2i", 0.0715, 0.231, 0.4115], ["N", "2i", 0.2942, 0.6595, 0.1256], ["Cl", "2i", 0.3202, 0.1841, 0.6804]], "relaxed_in": "r²SCAN+rVV10", "starting_structure": "a measured one from the Crystallography Open Database"}, "values": {"filled_shells": {"C 2p": {"electrons_per_atom": 2.6, "centre_eV": -5.03, "lower_mark_eV": -9.1, "upper_mark_eV": -1.7}, "H 1s": {"electrons_per_atom": 0.6, "centre_eV": -6.17, "lower_mark_eV": -9.8, "upper_mark_eV": -3.9}, "N 2p": {"electrons_per_atom": 3.4, "centre_eV": -4.57, "lower_mark_eV": -9.4, "upper_mark_eV": -2.1}, "Cl 3p": {"electrons_per_atom": 5.7, "centre_eV": -0.26, "lower_mark_eV": -0.9, "upper_mark_eV": -0.1}}, "shares_within_0.3_eV_of_the_valence_band_top_percent": {"Cl 3p": 91, "C 2p": 6, "N 2p": 1, "the rest": 2}, "shares_within_0.3_eV_of_the_conduction_band_bottom_percent": {"C 2p": 63, "N 2p": 33, "Cl 3p": 2, "the rest": 3}, "shares_of_the_highest_filled_state_percent": {"Cl 3p": 89, "C 2p": 8, "N 2p": 1, "the rest": 1}, "shares_of_the_lowest_empty_state_percent": {"C 2p": 62, "N 2p": 33, "Cl 3p": 1, "the rest": 3}}, "ground_state": {"method": "r²SCAN+rVV10", "program": "our DFT code", "energy_above_hull_meV_per_atom": 303, "magnetic_order": "none"}, "notes_on_the_results": {"notes": ["The remaining notes are on the crystal's structure and ground state.", "Its volume ends 11% smaller than in the measured structure from which it began. The calculation leaves out thermal and zero-point expansion."]}, "run_times": {"this_property": ["Our DFT code, r²SCAN+rVV10 single point with density of states (28 atoms, 80 k-points, 720-point k-mesh for the density of states): 43 s on 16 vCPUs (AMD EPYC)."]}}